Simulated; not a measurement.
{"formula": "(NH4)2V3O8", "space_group": "P4bm", "property": "phonon spectrum", "method": {"name": "harmonic phonons by finite displacements in r²SCAN+U+rVV10", "program": "Our DFT code for the forces and phonopy 4.13 for the interpolation, with our own scripts for the force constants and sums", "known_error": "In our tests of r²SCAN, 11 of 136 crystals with a measured structure had an imaginary mode, and in 7 crystals whose lowest mode was at 20i to 73i cm⁻¹, VASP's lay within 9 cm⁻¹ of it."}, "notes": ["The force constants are from frozen waves at 6 distinct wavevectors, on a superlattice that is at least 10 Å across.", "The LO–TO splitting is from Born charges and ε∞ found by perturbation theory in our DFT code with PBEsol+U, on the crystal as relaxed in PBEsol+U, with a U of 2.4 eV on V, so the longitudinal modes and the highest frequency are less sure than the rest.", "The optical frequencies at Γ are without the shift of the longitudinal modes.", "The zone's boundary is listed only where a wave doubles the cell.", "The dispersion's lines are in the reciprocal axes of the conventional cell, and run from Γ up to the wave that doubles the primitive cell. A point with * is interpolated, which is least sure for the lowest branches, and can make a real mode imaginary. At ζ = 0 the longitudinal modes have their shift for that direction. Only the lowest and the highest modes are listed, and … stands for the rest.", "A negative frequency is an imaginary one.", "The remaining notes are on the crystal's structure and ground state.", "r²SCAN+U+rVV10 can choose the wrong magnetic order, or give one to a crystal that really has none.", "A U can give moments to a compound with one d electron that really has none, as it does the metal SrVO₃, and VO₂, whose ions really pair."], "caution": "Some of these results are doubtful; see the notes after them.", "values": {"has_imaginary_modes": true, "most_imaginary_frequency_cm-1": -242, "most_imaginary_at": "A", "highest_frequency_cm-1": 3461, "optical_frequencies_at_gamma_cm-1": [-239, -239, -238, -238, 73, 73, 79, 89, 96, 101, 101, 101, 102, 115, 124, 124, 132, 132, 158, 158, 163, 165, 166, 186, 186, 192, 203, 206, 206, 217, 217, 219, 233, 243, 243, 249, 260, 280, 280, 289, 298, 298, 313, 320, 320, 327, 329, 335, 335, 346, 350, 356, 356, 362, 371, 371, 373, 376, 384, 384, 384, 385, 408, 422, 440, 440, 453, 454, 454, 548, 553, 758, 758, 783, 815, 815, 855, 872, 872, 895, 934, 936, 936, 942, 947, 1015, 1017, 1406, 1417, 1422, 1422, 1442, 1442, 1449, 1457, 1476, 1476, 1476, 1485, 1675, 1683, 1687, 1687, 1725, 1725, 1725, 1735, 3123, 3126, 3126, 3141, 3358, 3358, 3358, 3360, 3406, 3410, 3410, 3411, 3438, 3438, 3446, 3449], "highest_longitudinal_frequency_at_gamma_cm-1": 3461, "frequencies_at_zone_boundary_cm-1": {"A": [-242, -242, -226, -226, 40, 40, 44, 44, 61, 61, 68, 68, 101, 101, 102, 102, 125, 125, 128, 128, 140, 140, 161, 161, 173, 173, 179, 179, 190, 190, 218, 218, 219, 219, 221, 221, 232, 232, 259, 259, 263, 263, 299, 299, 304, 304, 332, 332, 339, 339, 343, 343, 345, 345, 354, 354, 358, 358, 362, 362, 384, 384, 385, 385, 395, 395, 432, 432, 441, 441, 451, 451, 553, 553, 751, 751, 810, 810, 855, 855, 864, 864, 894, 894, 947, 947, 970, 970, 1036, 1036, 1411, 1411, 1427, 1427, 1443, 1443, 1458, 1458, 1479, 1479, 1481, 1481, 1677, 1677, 1682, 1682, 1722, 1722, 1726, 1726, 3130, 3130, 3134, 3134, 3359, 3359, 3360, 3360, 3408, 3408, 3410, 3410, 3438, 3438, 3451, 3451], "R": [-242, -242, -228, -228, 42, 42, 55, 55, 61, 61, 86, 86, 96, 96, 102, 102, 120, 120, 122, 122, 137, 137, 144, 144, 174, 174, 185, 185, 195, 195, 216, 216, 220, 220, 226, 226, 240, 240, 245, 245, 266, 266, 292, 292, 312, 312, 325, 325, 334, 334, 347, 347, 350, 350, 354, 354, 363, 363, 368, 368, 373, 373, 384, 384, 402, 402, 435, 435, 442, 442, 447, 447, 551, 551, 757, 757, 799, 799, 853, 853, 862, 862, 896, 896, 946, 946, 969, 969, 1039, 1039, 1411, 1411, 1426, 1426, 1443, 1443, 1457, 1457, 1481, 1481, 1481, 1481, 1677, 1677, 1683, 1683, 1720, 1720, 1728, 1728, 3130, 3130, 3134, 3134, 3358, 3358, 3361, 3361, 3408, 3408, 3411, 3411, 3437, 3437, 3452, 3452], "Z": [-242, -241, -229, -229, 46, 46, 66, 66, 71, 78, 78, 80, 82, 82, 92, 92, 98, 127, 131, 131, 133, 137, 163, 174, 174, 174, 176, 176, 178, 195, 195, 209, 217, 217, 224, 234, 243, 244, 247, 247, 280, 280, 295, 295, 295, 323, 330, 330, 333, 339, 344, 344, 350, 352, 353, 354, 363, 363, 368, 368, 373, 373, 375, 384, 385, 411, 428, 437, 437, 445, 445, 464, 550, 550, 753, 753, 783, 813, 813, 846, 868, 868, 891, 910, 947, 947, 955, 973, 1031, 1053, 1407, 1419, 1423, 1423, 1443, 1443, 1449, 1463, 1478, 1478, 1485, 1487, 1674, 1681, 1681, 1682, 1721, 1722, 1722, 1733, 3129, 3129, 3136, 3139, 3358, 3358, 3358, 3367, 3406, 3409, 3409, 3411, 3437, 3437, 3451, 3459], "X": [-239, -239, -239, -239, 46, 46, 59, 59, 80, 80, 81, 81, 101, 101, 108, 108, 115, 115, 129, 129, 136, 136, 148, 148, 174, 174, 189, 189, 204, 204, 211, 211, 225, 225, 236, 236, 243, 243, 250, 250, 267, 267, 290, 290, 306, 306, 317, 317, 327, 327, 339, 339, 346, 346, 361, 361, 367, 367, 372, 372, 377, 377, 389, 389, 400, 400, 432, 432, 450, 450, 464, 464, 552, 552, 766, 766, 801, 801, 862, 862, 884, 884, 926, 926, 940, 940, 945, 945, 1016, 1016, 1410, 1410, 1426, 1426, 1444, 1444, 1454, 1454, 1475, 1475, 1481, 1481, 1678, 1678, 1687, 1687, 1724, 1724, 1731, 1731, 3125, 3125, 3137, 3137, 3358, 3358, 3359, 3359, 3408, 3408, 3412, 3412, 3438, 3438, 3447, 3447], "M": [-238, -238, -238, -238, 53, 53, 57, 57, 74, 74, 90, 90, 102, 102, 105, 105, 119, 119, 126, 126, 135, 135, 152, 152, 164, 164, 200, 200, 209, 209, 214, 214, 218, 218, 231, 231, 241, 241, 257, 257, 264, 264, 294, 294, 301, 301, 312, 312, 328, 328, 341, 341, 346, 346, 364, 364, 365, 365, 371, 371, 385, 385, 386, 386, 393, 393, 432, 432, 444, 444, 473, 473, 556, 556, 754, 754, 810, 810, 870, 870, 877, 877, 923, 923, 940, 940, 946, 946, 1016, 1016, 1410, 1410, 1427, 1427, 1445, 1445, 1456, 1456, 1475, 1475, 1480, 1480, 1678, 1678, 1686, 1686, 1725, 1725, 1730, 1730, 3126, 3126, 3135, 3135, 3358, 3358, 3359, 3359, 3408, 3408, 3411, 3411, 3438, 3438, 3447, 3447]}, "dispersion_cm-1": {"(ζ, 0, 0)": {"ζ = 0": [-239, -239, -238, -238, 0, 0, 0, 73, 75, 79, 89, 96, 101, 101, 101, 102, 115, "…", 3412, 3438, 3440, 3446, 3449], "ζ = 1/4*": [-239, -239, -239, -238, 24, 37, 65, 65, 69, 77, 83, 88, 92, 93, 111, 115, "…", 3412, 3438, 3439, 3446, 3448], "ζ = 11/24*": [-239, -239, -239, -239, 43, 50, 56, 63, 75, 80, 82, 85, 99, 101, 107, 110, "…", 3412, 3438, 3439, 3447, 3448], "ζ = 1/2": [-239, -239, -239, -239, 46, 46, 59, 59, 80, 80, 81, 81, 101, 101, 108, 108, 115, 115, 129, 129, 136, 136, 148, 148, 174, 174, 189, 189, 204, 204, "…", 3359, 3359, 3408, 3408, 3412, 3412, 3438, 3438, 3447, 3447]}, "(ζ, ζ, 0)": {"ζ = 0": [-239, -239, -238, -238, 0, 0, 0, 73, 75, 79, 89, 96, 101, 101, 101, 102, 115, "…", 3412, 3438, 3440, 3446, 3449], "ζ = 1/4*": [-239, -239, -239, -238, 34, 37, 53, 63, 74, 79, 90, 91, 95, 104, 107, 112, "…", 3412, 3438, 3439, 3447, 3448], "ζ = 1/2": [-238, -238, -238, -238, 53, 53, 57, 57, 74, 74, 90, 90, 101, 101, 105, 105, 119, 119, 126, 126, 135, 135, 152, 152, 164, 164, 200, 200, 209, 209, "…", 3359, 3359, 3408, 3408, 3411, 3411, 3438, 3438, 3447, 3447]}, "(0, 0, ζ)": {"ζ = 0": [-239, -239, -239, -238, 0, 0, 0, 73, 73, 79, 89, 98, 101, 101, 101, 102, 115, 124, 124, 132, 132, 158, 158, "…", 3410, 3410, 3411, 3438, 3438, 3449, 3461], "ζ = 1/4*": [-240, -239, -234, -234, 34, 34, 51, 68, 68, 75, 80, 88, 95, 95, 99, 107, 107, 113, 129, 133, 133, "…", 3409, 3409, 3411, 3437, 3437, 3450, 3460], "ζ = 1/2": [-242, -241, -229, -229, 46, 46, 65, 66, 71, 78, 78, 80, 82, 82, 92, 92, 98, 127, 131, 131, 133, "…", 3409, 3409, 3411, 3437, 3437, 3451, 3459]}}, "density_of_states": {"bin_width_cm-1": 200, "percent_of_modes": [20, 29, 7, 2, 9, 2, 0, 10, 6, 0, 0, 0, 0, 0, 0, 3, 3, 6], "percent_imaginary": 3.3}, "mean_frequency_cm-1": null, "zero_point_energy_meV_per_atom": null, "vibrational_entropy_J_per_K_mol_atoms": null, "isochoric_heat_capacity_J_per_K_mol_atoms": null}, "structure": {"cell": {"a": 8.867, "c": 5.445}, "sites": [["N", "4c", 0.1734, 0.6734, 0], ["H", "4c", 0.107, 0.607, 0.1087], ["H", "4c", 0.2436, 0.7436, 0.1008], ["H", "8d", 0.1065, 0.7394, 0.8905], ["V", "2a", 0, 0, 0.5357], ["V", "4c", 0.3674, 0.8674, 0.5387], ["O", "2a", 0, 0, 0.2427], ["O", "2b", 0.5, 0, 0.6577], ["O", "4c", 0.3724, 0.8724, 0.2378], ["O", "8d", 0.0818, 0.1934, 0.6467]], "relaxed_in": "r²SCAN+U+rVV10 (U = 1 eV on V)", "starting_structure": "a measured one from the Crystallography Open Database"}, "ground_state": {"method": "r²SCAN+U+rVV10", "program": "our DFT code", "energy_above_hull_meV_per_atom": 35, "magnetic_order": "ferromagnetic", "kind_of_order_is_decided_in_this_method": false}, "notes_on_the_results": {"notes": ["There are imaginary modes at 6 of the 6 wavevectors that were calculated. The lowest calculated mode is 242i cm⁻¹ at A. It has 96% of its kinetic energy on H, and moves the atoms mostly perpendicular to c. H moves furthest. So the crystal would distort at 0 K, unless zero-point motion prevents it. Heat can make such a structure stable, which harmonic phonons can't show.", "The sums over the modes don't count as values, since they need every mode to be real. With every imaginary mode, which is 3.3% of all, taken as a real one of the same size, the sums over the zone give a mean frequency of 934 cm⁻¹, a zero-point energy of 173.7 meV per atom, and at 298 K an entropy of 15.3 and a heat capacity of 13.6 J/(K·mol of atoms). The lowest gap in the spectrum runs from 473 to 548 cm⁻¹.", "The forces are those of its calculated ferromagnetic order at 0 K.", "The remaining notes are on the crystal's structure and ground state.", "The magnetic order is undecided, since the lowest states are too close to rank with confidence."]}, "run_times": {"this_property": ["Our DFT code, r²SCAN+U+rVV10 single point, 160 runs (spin-polarised): from 25 s (42 atoms, 64 k-points) to 4.0 min (84 atoms, 32 k-points) on 16 vCPUs, summing to 3.5 h.", "Our DFT code, PBEsol+U single point, 2 runs (42 atoms, 24 k-points, spin-polarised): 33 to 55 s each on 4 vCPUs (Intel Xeon).", "Our DFT code, PBEsol+U search for the lowest filling of the orbitals (42 atoms, 8 k-points, spin-polarised, light settings): 25 s on 4 vCPUs (Intel Xeon Platinum 8488C).", "Our DFT code, PBEsol+U relaxation (42 atoms, 24 k-points, spin-polarised, 9 steps): 65 s on 4 vCPUs (AMD EPYC 9R45).", "Our DFT code, PBEsol+U relaxation (42 atoms, 90 k-points, spin-polarised, 2 steps): 4 s on one H100 GPU.", "Our DFT code, PBEsol+U single point with band energies, 2 runs (42 atoms, 90 k-points, spin-polarised): 1.7 min (bands at 20 k-points) and 2.1 min (bands at 27 k-points) on 4 vCPUs (Intel Xeon 6975P-C).", "Our DFT code, PBEsol+U DFPT permittivity and Born charges with their ground state (42 atoms, 45 k-points, 96-point k-mesh for the field's response in a reduced basis, spin-polarised): 3.4 min on 16 vCPUs (AMD EPYC).", "phonopy, phonon spectrum and thermal properties from given force constants (42 atoms): 10 s on 4 vCPUs (AMD EPYC).", "phonopy, phonon density of states from given force constants (42 atoms): 6 s on 4 vCPUs (AMD EPYC).", "phonopy, phonon dispersion from given force constants (42 atoms): 3 s on 4 vCPUs (AMD EPYC).", "Together these used 58 vCPU-hours and 4 s of an H100."]}}